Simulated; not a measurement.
{"formula": "Ti8C2N", "space_group": "C2/m", "property": "plasma frequency and Fermi velocity", "method": {"name": "r²SCAN", "program": "The DFT code and BoltzTraP2 26.3.1", "known_error": "In our tests on 28 metals, its plasma frequencies missed the measured ones by 13% in the median and were mostly too high, most of all in the magnets Fe and FeSn, at 1.7 and 2.6 times the measured."}, "notes": ["BoltzTraP2 interpolated the bands from 1008 irreducible k-points. The sums over the Fermi surface are at 300 K, without spin–orbit coupling. The plasma frequency is Drude's, unscreened. All electrons are taken to have one mean free path λ, which isn't calculated. Correlations that make electrons heavier are left out."], "structure": {"cell": {"a": 9.5, "b": 7.082, "c": 4.535, "beta": 90.68}, "sites": [["Ti", "4i", 0.1735, 0, 0.7388], ["Ti", "4i", 0.3913, 0, 0.2493], ["Ti", "8j", 0.1049, 0.2066, 0.2402], ["C", "4i", 0.3876, 0, 0.748], ["N", "2a", 0, 0, 0]], "relaxed_in": "r²SCAN", "starting_structure": "a calculated one from the Alexandria database"}, "values": {"plasma_frequency_eV": 2.46, "rms_fermi_velocity_1e5_m_per_s": 2.23, "resistivity_times_mean_free_path_1e-16_ohm_m2": 19.4, "lowest_plasma_frequency_eV": 2.28, "highest_plasma_frequency_eV": 2.69, "resistivity_times_mean_free_path_along_best_axis_1e-16_ohm_m2": 16.3, "resistivity_times_mean_free_path_along_worst_axis_1e-16_ohm_m2": 21.6}, "ground_state": {"method": "r²SCAN", "program": "dft", "energy_above_hull_meV_per_atom": 93, "magnetic_order": "none"}, "notes_on_the_results": {"notes": ["The plasma frequency is 2.69 eV at 4° from the normal to the ab plane, 2.39 at 4° from a and 2.28 along b, with a root mean square of 2.46. On their own k-mesh, these sums have 0.65 states per eV and atom at the Fermi level.", "The resistivity times λ is 16.3 × 10⁻¹⁶ Ω m² at 11° from the normal to the ab plane, 21.4 along b and 21.6 at 11° from a, with a harmonic mean of 19.4."]}, "run_times": {"this_property": ["r²SCAN single point with band energies, 5 runs (11 atoms, 288 k-points): from 9 s (bands at 138 k-points) to 25 s (bands at 1,008 k-points) on 16 vCPUs (AMD EPYC), summing to 90 s.", "BoltzTraP2, band interpolation and Boltzmann transport, 3 runs (11 atoms, 9 bands): from 4 s (138 irreducible k-points) to 6 s (1,008 irreducible k-points) on 4 vCPUs (Intel Xeon), summing to 14 s.", "Together these used 25 vCPU-minutes."]}}